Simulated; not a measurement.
{"title": "A matched pair for the selective deposition of HfO₂: HfCl₄, with BuSH as the inhibitor, on Cu(111) and on H-terminated SiC", "precursor": "HfCl₄ [hafnium tetrachloride]", "inhibitor": "BuSH [butanethiol]", "co-reactant": "H₂O [water]", "series": ["Selective deposition: HfCl₄ [hafnium tetrachloride], after BuSH [butanethiol], on two surfaces. The first is bare Cu(111), and the second is each member in turn"], "method": "Plane-wave PAW DFT, on periodic slabs. Learned potentials quenched any glass and proposed the poses and paths, and r²SCAN+rVV10 refined the lowest, so it gives the structures, bond lengths and charges. The other functionals' energies are single points on those structures, with hybrids only where the slab has a gap. A lower pose or path may exist, and only a few sorts of first reaction were searched. On a layer those were up to three sorts at what is left of the surface, and one attack on the inhibitor.", "known_errors": "Such calculations failed our test of whether they predict a measured selectivity. A kinetic rule, which we fixed beforehand, turned their energies into a call of growth on one surface, on the other, or with no selectivity. It was right for 22 of 50 published cases (44%), where always saying “no selectivity” is right for 25. Of the 25 selective cases it got 6 and had 3 backwards, and it called 9 of the other 25 selective. Where all the functionals agreed it was right for 19 of 38. On 24 further cases it got 11, as does that same guess. This tests the slabs, the energies and that rule together, and says nothing of any one energy's accuracy. The simpler comparisons of rates that are given here weren't tested themselves, and neither they nor the methods' agreement should be read as a forecast of whether or where a film grows. Each surface is one small, ideal patch, which is taken to stay as it is. A rate is that of the most reactive site that was found, however scarce, so a face with few such sites can seem as reactive as one with many. Steps, grain boundaries, dirt, later reactions, the precursor's decomposition in the gas and the growth of nuclei are left out, so a ratio of first steps' rates isn't a film's selectivity. This method's transition states missed our check against measurements: r²SCAN+rVV10 put 18 of 19, mostly of small molecules on silicon and metals, lower against the gas than experiments do, and was off by 0.38 eV on average (76% of their mean size, or 3.7 decades in a rate at 250 °C), and rev-vdW-DF2 by 0.30 eV (59%). A second check judged r²SCAN+rVV10's mean errors by pass marks that we fixed beforehand. Its measurements are mostly of small molecules, and its desorptions mostly of weakly bound ones, near 200 K. The 55 free-energy barriers to desorption from metals were 22% off, mostly too high, which passes, but is no better than guessing one value for all (rev-vdW-DF2 was 30% off, mostly too low, and misses). Without Au and Ag r²SCAN+rVV10's error is 32%, which would miss. The 31 on bare oxides and graphite were 18% off, which passes (rev-vdW-DF2 was 29% off, and misses). The 20 prefactors of desorption were 1.5 decades off, mostly too high, which only just passes, but is no better than guessing one value for all. The 16 free-energy barriers to a first reaction on metals were 26% off, mostly too low, which misses (rev-vdW-DF2 was 26% off, mostly too low, and misses). The 14 free-energy barriers to a layer's decomposition on metals were 51% off, mostly too high, which misses, and is no better than guessing one value for all (rev-vdW-DF2 was 50% off, and misses). The worst was four times too high, in a perfect layer that left its fragments no free site, and 3 more layers gave no value. The 10 chances that a precursor reacts at a collision were 4.2 decades off, too high in 8, which misses, and is no better than guessing one value for all (rev-vdW-DF2 was 4.0 decades off, too high in 8, and misses). About half of those references are our estimates from the dose that saturates a face, whereas the calculation is for its best site. The 12 chances that H₂ or CH₄ reacts at a collision with a metal were 1.6 decades off, too high in 12, which passes (rev-vdW-DF2 was 1.0 decades off, too high in 10, and passes). The 43 full layers' densities were 27% off, which misses. On metals the outcome was right for 42 of 43 molecules that react on heating, and 18 of 27 that leave whole, which misses. Another 5 of its slowest cases hadn't ended. No rate was checked for a precursor of Mo, Ru or Hf, on a native oxide, or for any precursor on a layer.", "definitions": "Energies are electronic ones, in eV, with no zero-point term. A binding energy, a top and a reaction energy count from the surface and the molecule apart, and are negative where they lie lower. A reaction's top is its highest saddle, or what stands in for one, and its products may lie higher still. Its barrier is that top above the whole molecule's bound state, as it's given. No barrier was searched between that state and the gas or a path's start, so the desorption barrier is taken as the binding's size. A reaction's values are those of the site where its path was followed, and its product may lie lower at another. A table of the fastest reaction's rates takes each method's own fastest at each temperature. But on a layer each reaction's way in from the gas was followed too, and gives the top where it's the harder step. A layer's loss counts from the intact layer, with any co-reactant apart. It's that of one of the better-held molecules, so a weaker one may go sooner, and the last ones later. A method that has no value for it is given r²SCAN+rVV10's in the fates. Those and the uptakes are a freshly dosed layer's, before any co-reactant. A star marks what is bound to the surface, and ·H a molecule or ligand that has taken up a hydrogen.", "rates": {"about": "Rates are by transition-state theory, from each named method's energies on r²SCAN+rVV10's structures, with a value for each temperature. The spread is the range of the methods' logarithms. rev-vdW-DF2 and optB88-vdW are close kin, so their agreement shows little. Gases are ideal, with their translation, rigid rotation, symmetry number and spin. Calculated vibrations are r²SCAN+rVV10's harmonic ones, of the whole molecule and of the surface's light atoms that it engages. A small imaginary one counts as real, and any under 50 cm⁻¹ is raised to that. Vibrations from the clean face are r²SCAN+rVV10's harmonic ones for the same sort of state without the inhibitor, so they leave out any entropy that crowding takes. Estimated vibrations come from a rule of ours, which turns a gas's rigid motions into soft vibrations and is fitted to calculated ones, so their prefactors are only typical ones. On 919 calculated states, most of them outside that fit, it misses the free energy's thermal part by 12% on average (about 13-fold in a rate at 280 °C), and by far more with bulky ligands, so it's shifted to match a like calculated state where there is one. Every site is taken to cover 0.2 nm², to match the calculated one, to ignore its neighbours and to trap each molecule that strikes it while it's empty. Desorption follows from that by detailed balance. “At once” marks a constant over kT/h, about 10¹³ s⁻¹, where this theory fails and no spread is given. A reaction's rate is how fast an unreacted site is converted for good, if that were its only reaction. A product can fall back until its by-product leaves, or until a further step uses it up, which is assumed to take a second. Only the time that a site spends unreacted is counted, so a rate can exceed that step's. A layer's group that leaves as a molecule counts as lost only once it's in the gas. An H atom that splits off an arriving molecule on a metal is assumed not to return. The rate includes the wait for a molecule, so it can't exceed the collisions, and methods that all reach that limit may still differ on the barrier. Tunnelling, other conformers and a weakly bound molecule's free gliding are left out, so the spread isn't the whole error. These are single steps on an ideal face, and not rates of growth.", "celsius": [150, 250, 350], "pressures_Pa": {"precursor": 10, "inhibitor": 100, "co-reactant": 100}}, "surfaces": {"Cu(111)": {"is": "bare Cu(111)", "work_function_eV": {"r²SCAN+rVV10": 4.93}}, "H-terminated SiC": {"is": "4H-SiC(0001), with one H on each top Si atom", "note": "It ends on a hexagonally stacked bilayer, which is one of this polytype's two sorts of terrace.", "slab's_band_edges_from_the_vacuum_eV": {"r²SCAN+rVV10": {"highest_filled": -6.14, "lowest_empty": -3.3}, "HSE06-D3(BJ)": {"highest_filled": -6.51, "lowest_empty": -3.08}}}}, "precursor_on_the_clean_surfaces": {"Cu(111)": {"cell": "0.88 nm², 64 atoms before the gas, 4×4 k-points and 510 eV", "whole_molecule": {"held_by": "4 bonds between its Hf and the face's Cu and 3 bonds between its Cl and the face's Cu", "shortest_distances_Å": {"its Hf to the face's Cu": 2.51, "its Cl to the face's Cu": 2.43}, "its_most_stretched_bond": "Hf–Cl, by 8%", "bader_charge_of_the_bound_molecule_e": -0.3, "binding_energy_eV": {"r²SCAN+rVV10": -1.24, "rev-vdW-DF2": -0.72, "optB88-vdW": -0.78, "spread": "0.52 eV (42%)"}, "vibrations": "calculated", "desorption": {"log10_prefactor_per_second_at_250_C": 16.5, "log10_rate_constant_per_second": {"r²SCAN+rVV10": [3.0, 5.6, 7.4], "rev-vdW-DF2": [9.2, 10.6, 11.6], "optB88-vdW": [8.5, 10.1, 11.1], "spread": [6.2, 5.0, 4.2]}}}, "fastest_reaction_by_r²SCAN+rVV10_at_250_C": {"equation": "HfCl₄ → HfCl₃* + Cl*", "doubts": ["Some of these results are doubtful; see the notes after them."], "sort": "scission of its Hf–Cl bond", "lengths_at_its_top_Å": {"Hf–Cl, parting": 2.95}, "bader_charge_of_the_gas's_atoms_at_its_end_e": -0.21, "reaction_energy_eV": {"r²SCAN+rVV10": -1.19, "rev-vdW-DF2": -0.71, "optB88-vdW": -0.77, "spread": "0.48 eV (40%)"}, "vibrations": "calculated", "log10_prefactor_per_second_at_250_C": 12.8, "notes_on_the_results": {"doubts": ["By r²SCAN+rVV10 at 250 °C its product mostly falls back, so its rate rests on the assumed further step, and would be higher if that is quicker, as when its parts move apart on the metal or one of them desorbs."]}}}, "H-terminated SiC": {"cell": "0.98 nm², 120 atoms before the gas, 1×1 k-points and 510 eV", "whole_molecule": {"held_by": "no bond or hydrogen bond, going by distances", "shortest_distances_Å": {"its Hf to the face's H": 3.38}, "bader_charge_of_the_bound_molecule_e": -0.01, "binding_energy_eV": {"r²SCAN+rVV10": -0.32, "rev-vdW-DF2": -0.31, "optB88-vdW": -0.44, "HSE06-D3(BJ)": -0.53, "ωB97M-V": -0.4, "spread": "0.22 eV (69%)"}, "vibrations": "calculated", "desorption": {"log10_rate_constant_per_second": {"r²SCAN+rVV10": ["at once", "at once", "at once"], "rev-vdW-DF2": ["at once", "at once", "at once"], "optB88-vdW": [12.1, 12.9, "at once"], "HSE06-D3(BJ)": [11.1, 12.1, 12.7], "ωB97M-V": [12.6, "at once", "at once"]}}}, "fastest_reaction_by_r²SCAN+rVV10_at_250_C": {"equation": "Si–H* + HfCl₄ → Si–Cl* + HfHCl₃", "sort": "a swap of its Cl for the hydrogen of the face's Si–H", "lengths_at_its_top_Å": {"Si–H, parting": 1.68, "Si–Cl, forming": 2.6, "Hf–H, forming": 2.01}, "reaction_energy_with_the_by_product_in_the_gas_eV": {"r²SCAN+rVV10": 1.05, "rev-vdW-DF2": 1.02, "optB88-vdW": 1.02, "HSE06-D3(BJ)": 0.94, "ωB97M-V": 0.89, "spread": "0.16 eV (15%)"}, "desorption_barrier_of_the_by_product_eV": {"r²SCAN+rVV10": 0.23, "rev-vdW-DF2": 0.12, "optB88-vdW": 0.19, "HSE06-D3(BJ)": 0.53, "ωB97M-V": 0.21, "spread": "0.41 eV (178%)"}, "vibrations": "calculated", "log10_prefactor_per_second_at_250_C": 11.8}, "other_reactions": [{"equation": "Si–H* + HfCl₄ → Si–HfCl₃* + HCl", "r²SCAN+rVV10": {"reaction_energy_with_the_by_product_in_the_gas_eV": 2.22}}]}}, "inhibitor_on_the_clean_surfaces": {"Cu(111)": {"cell": "0.88 nm², 64 atoms before the gas, 4×4 k-points and 510 eV", "whole_molecule": {"held_by": "1 bond between its S and the face's Cu", "shortest_distances_Å": {"its S to the face's Cu": 2.34}, "bader_charge_of_the_bound_molecule_e": 0.05, "binding_energy_eV": {"r²SCAN+rVV10": -1.14, "rev-vdW-DF2": -0.9, "optB88-vdW": -1.0, "spread": "0.24 eV (21%)"}, "vibrations": "calculated", "desorption": {"log10_prefactor_per_second_at_250_C": 17.3, "log10_rate_constant_per_second": {"r²SCAN+rVV10": [4.6, 7.0, 8.7], "rev-vdW-DF2": [7.4, 9.3, 10.6], "optB88-vdW": [6.3, 8.4, 9.9], "spread": [2.8, 2.3, 1.9]}}}, "fastest_reaction_by_r²SCAN+rVV10_at_250_C": {"equation": "BuSH → SBu* + H*, by S–H scission", "doubts": ["Some of these results are doubtful; see the notes after them."], "sort": "scission of its S–H bond", "lengths_at_its_top_Å": {"S–H, parting": 1.67}, "bader_charge_of_the_gas's_atoms_at_its_end_e": -0.68, "reaction_energy_eV": {"r²SCAN+rVV10": -1.89, "rev-vdW-DF2": -1.42, "optB88-vdW": -1.44, "spread": "0.47 eV (25%)"}, "vibrations": "calculated", "log10_prefactor_per_second_at_250_C": 13.1, "notes_on_the_results": {"doubts": ["Its reaction energy is that of a lower form of the product, to which no way was calculated."]}}, "other_reactions": [{"equation": "BuSH → SH* + C₄H₉*", "doubts": ["Some of these results are doubtful; see the notes after them."], "r²SCAN+rVV10": {"reaction_energy_eV": -1.34}, "notes_on_the_results": {"doubts": ["At 250 °C its product mostly falls back.", "Its reaction energy is that of a lower form of the product, to which no way was calculated."]}}]}, "H-terminated SiC": {"cell": "0.98 nm², 120 atoms before the gas, 1×1 k-points and 510 eV", "whole_molecule": {"held_by": "no bond or hydrogen bond, going by distances", "shortest_distances_Å": {"its H to the face's H": 2.28}, "bader_charge_of_the_bound_molecule_e": -0.01, "binding_energy_eV": {"r²SCAN+rVV10": -0.37, "rev-vdW-DF2": -0.37, "optB88-vdW": -0.51, "HSE06-D3(BJ)": -0.5, "ωB97M-V": -0.46, "spread": "0.14 eV (38%)"}, "vibrations": "calculated", "desorption": {"log10_rate_constant_per_second": {"r²SCAN+rVV10": ["at once", "at once", "at once"], "rev-vdW-DF2": ["at once", "at once", "at once"], "optB88-vdW": [11.6, 12.6, "at once"], "HSE06-D3(BJ)": [11.8, 12.7, "at once"], "ωB97M-V": [12.2, 13.0, "at once"]}}}, "fastest_reaction_by_r²SCAN+rVV10_at_250_C": {"equation": "Si–H* + BuSH → Si–SBu* + H₂", "sort": "coupling of its S–H with the face's Si–H, which frees H₂", "lengths_at_its_top_Å": {"Si–H, parting": 1.77, "S–H, parting": 1.51, "H–H, forming": 1.11, "S–Si, forming": 2.54}, "reaction_energy_with_the_by_product_in_the_gas_eV": {"r²SCAN+rVV10": -0.49, "rev-vdW-DF2": -0.49, "optB88-vdW": -0.58, "HSE06-D3(BJ)": -0.61, "ωB97M-V": -0.53, "spread": "0.12 eV (24%)"}, "desorption_barrier_of_the_by_product_eV": {"r²SCAN+rVV10": 0.04, "rev-vdW-DF2": 0.05, "optB88-vdW": 0.07, "HSE06-D3(BJ)": 0.06, "ωB97M-V": 0.06, "spread": "0.03 eV"}, "vibrations": "calculated", "log10_prefactor_per_second_at_250_C": 11.8}}}, "inhibitor_layers": {"Cu(111)": {"form": "a layer of C₄H₉S from BuSH, held by S–Cu bonds (BuSH → C₄H₉S* + ½ H₂)", "molecules_in_the_cell": 9, "molecules_per_nm2": 6.1, "height_Å": 7.9, "bonds_to_the_face": {"S–Cu": {"for_each_molecule": 3.0, "mean_Å": 2.31}}, "share_of_the_face_hidden_from_above": 0.97, "widest_opening_from_above_Å": 0.4, "widest_opening_with_one_missing_Å": 2.2, "energy_of_adding_the_first_eV": {"r²SCAN+rVV10": -1.59, "rev-vdW-DF2": -1.2, "optB88-vdW": -1.23, "spread": "0.39 eV (25%)"}, "loss_by_heat": {"equation": "C₄H₉S* → C₄H₉* + S*", "doubts": ["Some of these results are doubtful; see the notes after them."], "reaction_energy_eV": {"r²SCAN+rVV10": 1.39, "rev-vdW-DF2": 1.29, "optB88-vdW": 1.25, "spread": "0.14 eV (10%)"}, "vibrations": "calculated and estimated", "log10_rate_of_crossing_its_top_per_molecule_per_second": {"r²SCAN+rVV10": [-5.1, -1.6, 0.7], "rev-vdW-DF2": [-3.7, -0.5, 1.7], "optB88-vdW": [-3.4, -0.3, 1.9], "spread": [1.7, 1.3, 1.2]}, "notes_on_the_results": {"doubts": ["By r²SCAN+rVV10 at 250 °C its product mostly falls back, so its rate of crossing is an upper limit on its decomposing by this path.", "In C₄H₉S* → C₄H₉* + S* nothing was followed to the gas. Its products lie where the path ended, which may be far above their lowest places. So the molecule may decompose nearly as fast as it crosses that top."]}}, "loss_by_H₂O": {"equation": "C₄H₉S* + H₂O → BuSH + OH*", "doubts": ["Some of these results are doubtful; see the notes after them."], "reaction_energy_with_the_by_product_in_the_gas_eV": {"r²SCAN+rVV10": 1.75, "rev-vdW-DF2": 1.65, "optB88-vdW": 1.76, "spread": "0.11 eV (6%)"}, "the_same_with_the_product_settled_to_a_lower_form_which_the_rates_do_not_use_eV": {"r²SCAN+rVV10": 1.51, "rev-vdW-DF2": 1.42, "optB88-vdW": 1.52, "spread": "0.10 eV (7%)"}, "vibrations": "calculated", "notes_on_the_results": {"doubts": ["A stretch of its way has no located saddle, and a higher one may lie there.", "This is of H₂O's binding. No bound state of the whole molecule was found."]}}}, "H-terminated SiC": {"no_layer": "No layer was built, since by r²SCAN+rVV10 the whole molecule leaves within a second even at 100 °C, and no reaction that was found would leave a lasting product within an hour at 1 kPa and up to 400 °C."}}, "precursor_on_a_full_layer": {"Cu(111)": {"note": "These take the layer as given, though r²SCAN+rVV10 doesn't show it to stay at 350 °C.", "cell": "1.48 nm², with 234 atoms in the slab and its layer, 2×2 k-points and a cutoff of 510 eV", "whole_molecule": {"held_by": "no bond or hydrogen bond, going by distances", "shortest_distances_Å": {"its Hf to an inhibitor's H": 2.91}, "height_of_its_Hf_above_the_undisturbed_layer's_highest_heavy_atom_Å": 3.7, "bader_charge_of_the_bound_molecule_e": -0.02, "binding_energy_eV": {"r²SCAN+rVV10": -0.3, "rev-vdW-DF2": -0.29, "optB88-vdW": -0.44, "spread": "0.15 eV (50%)"}, "vibrations": "estimated", "desorption": {"log10_rate_constant_per_second": {"r²SCAN+rVV10": ["at once", "at once", "at once"], "rev-vdW-DF2": ["at once", "at once", "at once"], "optB88-vdW": [12.5, "at once", "at once"]}}}, "fastest_reaction_by_r²SCAN+rVV10_at_250_C": {"equation": "HfCl₄ → HfCl₃* + Cl*", "doubts": ["Its way in between the inhibitors wasn't followed all the way from the gas, and may have a higher point.", "Some of these results are doubtful; see the notes after them."], "sort": "scission of its Hf–Cl bond", "lengths_at_its_top_Å": {"Hf–Cl, parting": 3.44}, "vibrations": "from the clean face and estimated", "log10_prefactor_per_second_at_250_C": 12.7, "notes_on_the_results": {"doubts": ["Its product is a neutral HfC₄H₉SCl₃ with no bond to the face or the layer, which could desorb. That wasn't calculated, so its rate isn't that of anything's staying, and leaves out any escape before that product falls back.", "The search moved inhibitors by up to 2.3 Å across the face, and the energies include that. No barrier to those moves was calculated, so the layer may block more than this shows.", "Other bonds changed too, or an inhibitor was pushed up, and the energies include that."]}}}}, "precursor_on_a_layer_with_one_molecule_missing": {"Cu(111)": {"note": "These take the layer as given, though r²SCAN+rVV10 doesn't show it to stay at 350 °C.", "cell": "1.48 nm², with 220 atoms in the slab and its layer, 2×2 k-points and a cutoff of 510 eV", "not_searched": ["The products of scission of its Hf–Cl bond didn't keep their bonds as DFT relaxed them."], "whole_molecule": {"held_by": "no bond or hydrogen bond, going by distances", "shortest_distances_Å": {"its Hf to an inhibitor's H": 3.04}, "height_of_its_Hf_above_the_undisturbed_layer's_highest_heavy_atom_Å": 1.5, "bader_charge_of_the_bound_molecule_e": 0.01, "binding_energy_eV": {"r²SCAN+rVV10": -0.52, "rev-vdW-DF2": -0.45, "optB88-vdW": -0.69, "spread": "0.24 eV (46%)"}, "vibrations": "estimated", "desorption": {"log10_prefactor_per_second_at_250_C": 16.5, "log10_rate_constant_per_second": {"r²SCAN+rVV10": [11.6, 12.6, "at once"], "rev-vdW-DF2": [12.4, "at once", "at once"], "optB88-vdW": [9.6, 10.9, 11.8], "spread": [2.8, null, null]}}}}}, "comparison": {"about": "These are calculated steps on ideal slabs, and no forecast of whether or where a film grows, even where the methods agree. A rule that we built on such steps called 22 of 50 published cases of selective deposition rightly (44%), where always saying “no selectivity” gets 25. What follows comes from the same states as the rates above. The precursor's uptake is how often an empty site gains it for at least a second. Where the bound molecule stays that long, every collision is assumed to count, less any that a calculated saddle before that state turns back. Otherwise it's the collisions times the chance of its likeliest reaction that leaves its central atom there. It has a range where a product can fall back or carry that atom off, or where the whole molecule, if it ignored its neighbours, would fill most sites but leaves within a second, as the further step that uses that state up takes a second or no time. Where r²SCAN+rVV10 has a by-product leave within that second, its calculated exit is the further step, and gives no range. By our own criterion the inhibitor stays where a lone molecule takes the layer's form within 100 s at 100 Pa, and then can't return to the gas within a second. A form that loses an H to a metal, or an acidic one to a bare metallic nitride's N or a metal's adsorbed O (whose hop to the metal is assumed), stays instead unless it's over 0.2 eV uphill in free energy, with that H adsorbed or gone as H₂ at 0.1 Pa, and always where we lack the H's energy. The layer is then taken to be complete, unless heat removes one of its molecules, or takes one over the top of a scission on a metal (other than a β hydrogen's), within a second, which may only thin it, and the precursor then has no rate. Nor has it where a form that wouldn't last crosses such a top, or loses one of two fragments other than H, sooner than it returns to the gas. Otherwise, where no form stays the surface is taken to be clean, though a few molecules may still break there, and where only another form does, whose layer wasn't calculated, the precursor has no rate. A layer is full by our own cut-off on what a further molecule gains, and a missing molecule's site is as it was before the inhibitor came. Further bonds, cross-links and reactions of a molecule's leftover ligands are left out, and only a few sorts of loss were searched. A form that has given off a by-product is assumed not to return, though on a hydroxylated oxide it might, by taking a neighbouring OH's proton.", "the_inhibitor's_fate": {"Cu(111)": {"r²SCAN+rVV10": ["stays", "stays", "may decompose"], "rev-vdW-DF2": ["stays", "stays", "may decompose"], "optB88-vdW": ["stays", "stays", "thins or decomposes"]}, "H-terminated SiC": {"r²SCAN+rVV10": ["reacts too slowly to stay", "reacts too slowly to stay", "reacts too slowly to stay"], "rev-vdW-DF2": ["reacts too slowly to stay", "reacts too slowly to stay", "reacts too slowly to stay"], "optB88-vdW": ["reacts too slowly to stay", "reacts too slowly to stay", "reacts too slowly to stay"], "HSE06-D3(BJ)": ["reacts too slowly to stay", "reacts too slowly to stay", "reacts too slowly to stay"], "ωB97M-V": ["reacts too slowly to stay", "reacts too slowly to stay", "reacts too slowly to stay"]}}, "log10_of_the_precursor's_uptake_on_Cu(111)_over_that_on_H-terminated SiC": {"without the inhibitor": {"r²SCAN+rVV10": ["17.6 to 35.2", "12.0 to 29.3", "8.2 to 25.3"], "rev-vdW-DF2": ["11.7 to 34.1", "7.3 to 28.4", "4.2 to 24.5"], "optB88-vdW": ["11.3 to 33.3", "6.9 to 27.8", "3.9 to 24.0"], "spread": [6.3, 5.1, 4.3]}}, "at_250_C": {"the inhibitor": "By r²SCAN+rVV10, on Cu(111) the inhibitor stays, and on H-terminated SiC it reacts too slowly to stay. On Cu(111) heat breaks up a better-held molecule of the layer in very roughly 10^2 s (C₄H₉S* → C₄H₉* + S*, +1.4 eV), though its fragments lie so high, where its path ended, that they would nearly always rejoin. What that leaves can differ from the calculated gap.", "without the inhibitor": "By r²SCAN+rVV10, on Cu(111) the precursor is taken up by reacting (HfCl₄ → HfCl₃* + Cl*), at about 10^-1 s⁻¹, or at about 10^4 s⁻¹ if that product, which can fall back, is used up at once. On H-terminated SiC the precursor is taken up by reacting (Si–H* + HfCl₄ → Si–HfCl₃* + HCl), at under 10^-10 s⁻¹. Its calculated uptake is at least tenfold faster on Cu(111) by all 3 methods."}}, "run_times": {"about": "Measured hours of all the calculations that this pair draws on, most of which other records share. A card is a GPU.", "programs": ["dft", "dft", "PET-MAD-S 1.6.0", "dft-python", "simple-dftd3 1.7"], "r²SCAN+rVV10": {"core_hours": 1019.1}, "rev-vdW-DF2": {"core_hours": 176.75}, "optB88-vdW": {"core_hours": 176.14}, "HSE06-D3(BJ)": {"core_hours": 17.19}, "ωB97M-V": {"core_hours": 57.11}, "searches, and other runs": {"core_hours": 804.94, "card_hours": 0.15}}}